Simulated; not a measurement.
{"formula": "Mn2Co21B6", "space_group": "Fm-3m", "property": "surface energy and work function", "of": {"face": "(1 0 0)", "termination": "half a plane of Mn, with B at 0.24 Å beneath it as cut"}, "method": {"name": "r²SCAN on a slab", "program": "dft", "known_error": "In our r²SCAN tests on four faces of Fe and Ni, work functions were 0.25 to 1.0 eV too low, and Fe's mean surface energy matched measurement; other magnets' are untested."}, "notes": ["The slab was started in the crystal's magnetic order, and no other was tried at the face.", "The surface stress is rough: in our test on one face of a metal, it went from 0.8 to 1.9 N/m with the mesh and the thickness.", "The moments are sizes, for each element's outermost atoms, however deep those lie. Each is within a sphere whose radius is about 0.4 of its atom's shortest bond, so a change in that bond at the face changes the value by that alone.", "The cut leaves half of one plane on each side, and a face that ends in a whole plane can have very different values.", "The cut breaks 36.9 Co–Co (2.31 to 2.58 Å), 29.5 Mn–Co (2.40 to 2.85 Å) and 14.8 Co–B (2.07 Å) bonds per nm², for the two new faces together.", "The slab is bare and stoichiometric. A learned potential (PET-OMat) chose its cut and starting positions, from which r²SCAN relaxed it. A reconstruction may have been missed, and no other thickness was tried.", "The remaining notes are on the crystal's structure and ground state.", "r²SCAN puts the magnetic metals Cr, Fe and Co too low in energy beside many of their compounds, so one that has been made can seem unstable, most of all where that element is among its competing phases.", "r²SCAN can give a metal moments that are too large, or that the real one lacks, and can choose the wrong order."], "structure": {"cell": {"a": 10.414}, "sites": [["Mn", "8c", 0.25, 0.25, 0.25], ["Co", "4a", 0, 0, 0], ["Co", "32f", 0.3832, 0.3832, 0.3832], ["Co", "48h", 0, 0.1716, 0.1716], ["B", "24e", 0.2727, 0, 0]], "relaxed_in": "r²SCAN", "starting_structure": "a calculated one from the Materials Project", "slab": {"atoms": 58, "thickness_A": 10.4, "surface_cell": {"a": 7.36, "b": 7.36, "gamma": 90.0}}}, "values": {"surface_energy_J_per_m2": 2.53, "work_function_eV": 4.26, "tensile_surface_stress_averaged_over_directions_N_per_m": 1.5, "outer_atoms_move_out_from_slab_middle_A": {"Mn": -0.15}, "moment_within_spheres_of_topmost_atoms_μB": {"Mn": 3.87, "Co": 1.91}, "their_moment_within_spheres_in_the_crystal_μB": {"Mn": 3.46, "Co": 1.64}}, "ground_state": {"method": "r²SCAN", "program": "dft", "energy_above_hull_meV_per_atom": 44, "magnetic_order": "ferromagnetic"}, "notes_on_the_results": {"notes": ["Another cut of this face gives 2.58 J/m², as the mean of its two sides."]}, "run_times": {"this_property": ["The learned potential PET-OMat, first guess at the structure, which DFT may not use (29 atoms): 9 s on 4 vCPUs (AMD EPYC).", "The learned potential PET-OMat, screening and relaxations of candidate slabs, 3 runs (at most 96 atoms): from 31 s (1 face) to 68 s (3 faces) on 16 vCPUs, summing to 2.6 min.", "r²SCAN relaxation in a fixed cell, 5 runs (spin-polarised, cell with vacuum): from 75 s (58 atoms, 25 k-points, 6 steps) to 5.0 min (87 atoms, 20 k-points, 5 steps) on 16 vCPUs, summing to 14 min.", "r²SCAN single point, 5 runs (spin-polarised): from 7 s (58 atoms, 64 k-points, cell with vacuum) to 15 s (87 atoms, 48 k-points, cell with vacuum) on one H100 GPU, summing to 51 s.", "r²SCAN single point, 3 runs (58 atoms, 64 k-points, spin-polarised, cell with vacuum): 2.5 to 5.0 min each on 16 vCPUs (AMD EPYC), summing to 10 min.", "Together these used 7.2 vCPU-hours and 51 s of an H100.", "These runs were for 5 cuts of its faces together."]}}